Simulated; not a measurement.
{"formula": "YSc2MgPt2", "space_group": "P-3m1", "property": "Bader charges", "method": {"name": "r²SCAN, with Bader's analysis of the density", "program": "our DFT code", "known_error": "In our tests on over 100 crystals, our DFT code's and VASP's mean charges of an element differed by 0.01 e in the median, and by about 0.3 e at most, in perchlorates, where our DFT code's match a calculation with all the electrons."}, "notes": ["A Bader charge is not an oxidation state: in a salt it's usually smaller, and in an alloy it also counts how the atoms share the space.", "Our own script averages the atoms' charges, and gives any maximum of the density on a bond between two like atoms of a non-metal or metalloid to those atoms.", "Electrons between the atoms, as in an electride, count as an atom's unless the density has a maximum there.", "The values leave out spin–orbit coupling."], "values": {"mean_charges_e": {"Y": 1.62, "Sc": 1.49, "Mg": 1.39, "Pt": -3.0}, "mean_basin_volumes_Å3": {"Y": 16.6, "Sc": 11.7, "Mg": 7.0, "Pt": 37.8}}, "structure": {"cell": {"a": 4.71, "c": 6.382}, "sites": [["Y", "1a", 0, 0, 0], ["Sc", "2d", "1/3", "2/3", 0.3201], ["Mg", "1b", 0, 0, 0.5], ["Pt", "2d", "1/3", "2/3", 0.7477]], "relaxed_in": "r²SCAN", "starting_structure": "a calculated one from the Alexandria database"}, "ground_state": {"method": "r²SCAN", "program": "our DFT code", "energy_above_hull_meV_per_atom": 60, "magnetic_order": "none"}, "run_times": {"this_property": ["Our DFT code, r²SCAN single point with Bader charges (6 atoms, 864 k-points): 14 s on 4 vCPUs (AMD EPYC)."]}}